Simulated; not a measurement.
{"formula": "Zr6CuIn2", "space_group": "P-62m", "property": "orbital make-up of the electronic states", "method": {"name": "r²SCAN, with Löwdin's projections of the states", "program": "our DFT code", "known_error": "In our tests on 61 crystals, our DFT code and VASP agreed within 0.05 eV on a centre and 1 point on a share nine times in ten, but another choice of orbitals often changes a share by 10 to 60% of itself, and typically moves a centre by 0.1 eV, or by 0.3 for an early metal's d and 0.7 for a metal's p."}, "notes": ["Our DFT code projects the states on free atoms' orbitals, made orthogonal by Löwdin's method, and our own script averages over energy, so counts and shares are approximate.", "A shell's centre is the mean energy of the middle 80% of its filled states, over all its element's atoms, and its marks are the means around their 10% and 90% points. Its count includes its share of the bonds, so a formally empty shell has one too.", "Energies are from the Fermi level, and states are counted down to −12 eV, or −17 for Zr 4d, In 5s and In 5p. A shell may have gaps between its marks, so its centre is a mean and needn't be a level. Weight in a distant band can pull a mark far out, and the centre too.", "Densities of states are of both spins, and are converged to about 5%, except beside narrow peaks and in dips. Those at the Fermi level are averaged over about 0.1 eV, so beside a steep edge they take in its tail.", "The rest of the states lies in shells that aren't named, such as most elements' outer s, or in no orbital, as between the atoms. Most metals' empty p shells aren't projected on, so their neighbours' counts and shares take in part of that weight.", "These states are calculated without spin–orbit coupling, which would split In 5p."], "values": {"filled_shells": {"Zr 4d": {"electrons_per_atom": 3.0, "centre_eV": -1.29, "lower_mark_eV": -3.9, "upper_mark_eV": -0.2}, "Cu 3d": {"electrons_per_atom": 9.5, "centre_eV": -3.87, "lower_mark_eV": -4.1, "upper_mark_eV": -3.4}, "In 5s": {"electrons_per_atom": 1.2, "centre_eV": -5.81, "lower_mark_eV": -7.1, "upper_mark_eV": -2.8}, "In 5p": {"electrons_per_atom": 2.5, "centre_eV": -1.98, "lower_mark_eV": -4.3, "upper_mark_eV": -0.5}}, "states_at_the_fermi_level_per_eV_per_atom": 1.04, "mean_states_per_eV_per_atom_in_ranges_from_the_fermi_level": {"−1.5 to 0 eV": 1.18, "−0.3 to 0 eV": 1.43, "0 to 0.3 eV": 0.94, "0 to 1.5 eV": 0.91}, "shares_at_the_fermi_level_percent": {"Zr 4d": 78, "In 5p": 8, "Cu 3d": 2, "the rest": 12}, "states_at_the_fermi_level_per_eV_per_atom_of_its_element": {"Zr 4d": 1.22, "Cu 3d": 0.16, "In 5s": 0.022, "In 5p": 0.37}}, "structure": {"cell": {"a": 8.087, "c": 3.476}, "sites": [["Zr", "3f", 0.3927, 0, 0], ["Zr", "3g", 0.7478, 0, 0.5], ["Cu", "1a", 0, 0, 0], ["In", "2d", "1/3", "2/3", 0.5]], "relaxed_in": "r²SCAN", "starting_structure": "a calculated one from the Alexandria database"}, "ground_state": {"method": "r²SCAN", "program": "our DFT code", "energy_above_hull_meV_per_atom": 62, "magnetic_order": "none"}, "notes_on_the_results": {"notes": ["Within 1.5 eV of the Fermi level the density of states, per eV and atom and averaged over about 0.1 eV, is highest (1.55) at −0.15 eV. It stays above half of that from −1.68 to +0.38 eV, which reaches beyond those 1.5 eV. Within 1.5 eV of the Fermi level it is lowest (0.65) at +0.85 eV."]}, "run_times": {"this_property": ["Our DFT code, r²SCAN single point with density of states (9 atoms, 250 k-points, 1,900-point k-mesh for the density of states): 27 s on 16 vCPUs (AMD EPYC)."]}}